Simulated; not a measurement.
{"formula": "RhBO3", "space_group": "R-3c", "property": "lattice thermal conductivity", "of": {"temperature_K": 600}, "method": {"name": "the phonons' Boltzmann equation with three-phonon, four-phonon and isotope scattering, and wave-like tunnelling between branches, on forces from r²SCAN", "program": "The DFT code, phono3py 4.13 and FourPhonon 1.3, with our own scripts for the force constants", "known_error": "In our test of r²SCAN near 300 K on 44 crystals that are bonded in three dimensions, it lay typically 13% above single crystals' measured values and 50% above polycrystals', and one in ten was off by a factor of 2."}, "notes": ["The crystal is taken as perfectly ordered, and any mixing of its elements on one kind of site, as in a solid solution, would usually lower the conductivity, and greatly if their masses differ widely.", "The conductivity is a mean over directions, for the perfect lattice as it is at 0 K, whether or not that survives to this temperature.", "The force constants were fitted to the forces in 96 randomly displaced supercells, with Born charges found by perturbation theory with r²SCAN.", "The strongest bonds set the cubic forces' share, which says little of a loosely held atom.", "The carriers' medians are weighted by the heat that each mode carries, and that of the free path needn't be the product of the other two. These medians follow whichever modes still carry the heat, so more scattering can raise them.", "Branches are counted from the lowest at each wavevector.", "The phonons' mesh has 1,089 wavevectors, and a listed mode's share of the heat is that of all its equivalent wavevectors together. The modes nearest Γ also stand for the longer waves that the mesh misses, so their shares, and those of the lowest frequencies, depend on the mesh.", "Tunnelling between branches is in the conductivity, and is left out of the shares of the heat and of the medians.", "The grains' walls are taken to scatter every phonon. The values by axis within one grain have the bulk crystal's tunnelling.", "Wavevectors q are in the reciprocal axes of the conventional cell.", "The remaining notes are on the crystal's structure and ground state.", "In our tests on compounds of Rh, Ir, Pd, Pt or Au with oxygen or a halogen, the gap in r²SCAN was typically 30 to 50% narrower than HSE06's, which may itself be too wide."], "values": {"conductivity_W_per_m_K": 27, "conductivity_by_axis_W_per_m_K": {"a": 28, "b": 28, "c": 25}, "isotopically_pure_conductivity_W_per_m_K": 27, "conductivity_in_100_nm_grains_W_per_m_K": 16, "conductivity_by_axis_within_one_100_nm_grain_W_per_m_K": {"a": 16, "b": 16, "c": 15}, "frequency_below_which_heat_is_carried_in_100_nm_grains_cm-1": {"50%": 142, "90%": 271}, "percent_of_heat_by_the_lowest_three_branches_in_100_nm_grains": 80, "lattice_thermal_diffusivity_mm2_per_s": 7.1, "isochoric_heat_capacity_MJ_per_m3_K": 3.83, "heat_carriers": {"median_free_path_nm": 67, "median_speed_km_per_s": 4.5, "median_lifetime_ps": 13, "percent_of_heat_capacity_that_carries_half_the_heat": 1.2}, "frequency_below_which_heat_is_carried_cm-1": {"50%": 120, "90%": 219}, "percent_of_heat_by_frequency_cm-1": {"0 to 50": 13, "50 to 100": 26, "100 to 150": 30, "150 to 200": 19, "200 to 250": 5, "250 to 300": 3, "over 300": 4}, "percent_of_heat_by_branch": {"1": 26, "2": 34, "3": 29, "4": 3, "5": 2, "6": 1, "7 to 30": 7}, "modes_that_carry_the_most_heat": [{"branch": 3, "at": "q = (1/11, 0, 0)", "equivalent_wavevectors": 6, "frequency_cm-1": 67, "speed_km_per_s": 8.8, "lifetime_ps": 36, "percent_of_heat": 4.6}, {"branch": 2, "at": "q = (1/11, 0, 0)", "equivalent_wavevectors": 6, "frequency_cm-1": 38, "speed_km_per_s": 5.3, "lifetime_ps": 71, "percent_of_heat": 3.3}, {"branch": 3, "at": "q = (0, 1/11, 1/3)", "equivalent_wavevectors": 6, "frequency_cm-1": 81, "speed_km_per_s": 7.4, "lifetime_ps": 32, "percent_of_heat": 2.6}, {"branch": 3, "at": "q = (0, 0, 1/3)", "equivalent_wavevectors": 2, "frequency_cm-1": 50, "speed_km_per_s": 6.4, "lifetime_ps": 98, "percent_of_heat": 2.5}, {"branch": 3, "at": "q = (1/11, 1/11, 1/3)", "equivalent_wavevectors": 12, "frequency_cm-1": 127, "speed_km_per_s": 7.9, "lifetime_ps": 14, "percent_of_heat": 2.1}, {"branch": 2, "at": "q = (1/11, 1/11, 1/3)", "equivalent_wavevectors": 12, "frequency_cm-1": 73, "speed_km_per_s": 5.4, "lifetime_ps": 29, "percent_of_heat": 2.0}, {"branch": 2, "at": "q = (1/11, 0, 1/3)", "equivalent_wavevectors": 6, "frequency_cm-1": 42, "speed_km_per_s": 4.0, "lifetime_ps": 75, "percent_of_heat": 1.9}, {"branch": 3, "at": "q = (1/11, 0, 1/3)", "equivalent_wavevectors": 6, "frequency_cm-1": 92, "speed_km_per_s": 8.4, "lifetime_ps": 17, "percent_of_heat": 1.8}], "heat_capacity_weighted_anharmonic_linewidth_percent_of_frequency": 1.4, "cubic_forces_at_classical_thermal_displacements_percent_of_harmonic": 17, "four_phonon_percent_of_heat_carrying_phonons_scattering": 7, "tunnelling_percent_of_conductivity": 2}, "structure": {"cell": {"a": 4.651, "c": 14.433}, "sites": [["Rh", "6b", 0, 0, 0], ["B", "6a", 0, 0, 0.25], ["O", "18e", 0.295, 0, 0.25]], "relaxed_in": "r²SCAN", "starting_structure": "a calculated one from the Materials Cloud three-dimensional crystals database, as copied in the data set Massive Atomic Diversity"}, "ground_state": {"method": "r²SCAN", "program": "dft", "energy_above_hull_meV_per_atom": 0, "magnetic_order": "none"}, "notes_on_the_results": {"notes": ["The conductivity would be 8% higher without four-phonon scattering, and 1% higher in the relaxation-time approximation.", "Our own correction for the longest sound waves, which phono3py's mesh samples poorly, gives 10% of the conductivity.", "By the fitted force constants, the lowest optical mode at Γ is 268 cm⁻¹, with 92% of its kinetic energy on O; and the lowest mode of the waves that double the cell, at q = (0, 0, 3/2), is 162 cm⁻¹, moving the atoms mostly perpendicular to c, with 62% of its kinetic energy on Rh and 31% on O.", "A separate calculation of its harmonic spectrum, by frozen waves, found no imaginary mode at its own wavevectors."]}, "run_times": {"this_property": ["Drawing of randomly displaced supercells: 2 s on 4 vCPUs (AMD EPYC).", "r²SCAN single point, 96 runs: from 7 s (40 atoms, 12 k-points) to 72 s (50 atoms, 16 k-points) on 4 vCPUs, summing to 32 min.", "r²SCAN single point, 4 runs: from 4 s (30 atoms, 50 k-points) to 15 s (50 atoms, 50 k-points) on 16 vCPUs (AMD EPYC), summing to 40 s.", "r²SCAN DFPT permittivity and Born charges with their ground state (10 atoms, 196 k-points, further k-points of its own for the field's response): 44 s on 4 vCPUs (AMD EPYC).", "phono3py and FourPhonon, phonon Boltzmann transport with three-phonon scattering and randomly sampled four-phonon processes, after a fit of force constants to given forces (10 atoms, 1,089 three-phonon q-points): 3.2 min on 16 vCPUs (AMD EPYC).", "Together these used 3.2 vCPU-hours."]}}